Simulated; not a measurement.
{"formula": "MnO", "space_group": "Fm-3m", "property": "the gap and the moments in a hybrid functional", "method": {"name": "a hybrid functional, starting from the crystal as relaxed in r²SCAN+U (U = 1.7 eV on Mn)", "program": "dft", "settings": {"hybrid": "B3LYP"}, "run_in": "B3LYP", "as_run": ["The DFT code calculated the crystal as relaxed in r²SCAN+U, with no atom moved and in its magnetic order, in B3LYP, which has 20% exact exchange at every range, with parameters fitted to molecules."], "in_general": "Bands and any moments are made self-consistent in the hybrid from the ground state's magnetic order, with atoms held and without spin–orbit coupling. The less a crystal screens, the more exact exchange it needs. In our tests against 125 nonmagnetic solids' measured gaps, HSE06 was mostly nearer where PBE0 gave under 5 eV, which averaged 0.5 too wide. PBE0 was nearer above. Beyond 6.5 eV both fell short. The DFT code gives the levels and the moments, and our own scripts find the band edges among them."}, "notes": ["The DFT code calculated the crystal as relaxed in r²SCAN+U, with no atom moved and in its magnetic order, in B3LYP, which has 20% exact exchange at every range, with parameters fitted to molecules."], "values": {"band_gap_by_B3LYP_in_eV": 3.33}, "structure": {"cell": {"a": 4.442}, "sites": [["Mn", "4a", 0, 0, 0], ["O", "4b", 0.5, 0.5, 0.5]], "relaxed_in": "r²SCAN+U (U = 1.7 eV on Mn)", "starting_structure": "a measured one from the Crystallography Open Database"}, "notes_on_the_results": {"notes": ["Band gap (B3LYP): 3.33 eV, indirect. The least direct gap is 4.01 eV. That is in the zone of the magnetic cell, which is twice as large as the crystal's primitive cell and folds its bands. r²SCAN+U's own gap is 2.09 eV, and its least direct gap is 2.70 eV.", "Moments in B3LYP: Mn 4.23 (4.25 before) μB, with a net moment of 0.00 μB per formula unit."]}, "run_times": {"this_calculation": ["B3LYP single point with band energies (4 atoms, 196 k-points, bands at 4 k-points, spin-polarised): 1.8 min on 16 vCPUs (Intel Xeon)."]}}